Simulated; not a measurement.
{"formula": "KCu7CdO2(SeO3)2Cl9", "space_group": "P6_3/mmc", "property": "altermagnetism and spin splitting", "method": {"name": "r²SCAN+U (U = 3 eV on Cu)", "program": "dft", "known_error": "Its classing of a given order agreed with a second analysis for all 137 antiferromagnets in our tests, so it is as sure as the calculated order and structure."}, "notes": ["These values belong to the calculated collinear order, which may well not be the real one, and another order would have others.", "The remaining notes are on the crystal's structure and ground state.", "In our tests on five chlorides and bromides, the gap in r²SCAN with a U was up to 1.5 eV too narrow.", "r²SCAN+U can choose the wrong magnetic order, or give one to a crystal that really has none."], "caution": "The crystal's structure or ground state is in some doubt; see the notes after the results.", "structure": {"cell": {"a": 8.792, "c": 15.595}, "sites": [["K", "2b", 0, 0, 0.25], ["Cu", "2c", "1/3", "2/3", 0.25], ["Cu", "12k", 0.4525, 0.905, 0.0913], ["Cd", "2a", 0, 0, 0], ["O", "4f", "1/3", "2/3", 0.1267], ["O", "12k", 0.4311, 0.8622, 0.5456], ["Se", "4f", "1/3", "2/3", 0.5988], ["Cl", "6h", 0.4927, 0.9854, 0.25], ["Cl", "12k", 0.1395, 0.279, 0.0997]], "relaxed_in": "r²SCAN+U (U = 3 eV on Cu)", "starting_structure": "a measured one from the Crystallography Open Database"}, "values": {"is_altermagnet": false, "largest_spin_moment_within_a_sphere_μB": 0.69, "best_other_order_less_best_altermagnet_meV_per_magnetic_atom": -2.2}, "ground_state": {"method": "r²SCAN+U", "program": "dft", "energy_above_hull_meV_per_atom": 5, "magnetic_order": "antiferromagnetic"}, "notes_on_the_results": {"notes": ["In the calculated order, spins are opposed in half of the Cu1–Cu2 pairs at 3.07 Å and in 2/3 of the Cu2–Cu2 pairs at 3.14 Å. An element's sites are numbered as they come in the structure. The real crystal's pattern can be another.", "It isn't an altermagnet, since an inversion takes one spin's atoms to the other's, which makes the two spins' bands the same at every k-point. Of the orders that were searched, the best altermagnet lies 2.2 meV per Cu higher. That compares the best order of each sort on the structure and k-points of the search's rougher runs, and so leaves out what each gains by relaxing.", "The remaining notes are on the crystal's structure and ground state.", "In its magnetic order, a distortion strains the crystal by up to 0.3% and shifts atoms by up to 0.03 Å, which is averaged out in the structure that is given."]}}